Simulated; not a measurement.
{"formula": "HoBi2O4Br", "space_group": "P4/mmm", "property": "phonon spectrum", "method": {"name": "harmonic phonons by finite displacements in r²SCAN", "program": "Our DFT code for the forces and phonopy 4.13 for the interpolation, with our own scripts for the force constants and sums", "known_error": "In our tests of r²SCAN on insulators without moments, the highest optical frequency at Γ, without any longitudinal shift, was typically 1.3% from the measured one (91 crystals) and the entropy at 298 K 1.2% (62), with nine in ten within about 6 and 4%, but one soft polar mode was 30% too low."}, "notes": ["The force constants are from frozen waves at 7 distinct wavevectors, on a superlattice that is at least 10 Å across.", "The LO–TO splitting is from Born charges and ε∞ found by perturbation theory in our DFT code with r²SCAN.", "The sums over the modes are given whether or not the crystal survives to each temperature, and leave out anharmonicity and thermal expansion.", "The sums also lack the part of the 4f electrons that are held in the core.", "An instability between the calculated wavevectors could be missed, as could a weak one to a uniform strain.", "The Debye temperature is that of a Debye spectrum with the same mean frequency, and can lie far from the usual one, which rests on the sound waves.", "The dispersion's lines are in the reciprocal axes of the conventional cell, and run from Γ up to the wave that doubles the primitive cell. A point with * is interpolated, which is least sure for the lowest branches, and can make a real mode imaginary. At ζ = 0 the longitudinal modes have their shift for that direction.", "The vibrations are calculated without spin–orbit coupling, which can shift them with such heavy atoms.", "Our tests of these vibrations against measurement had no crystal with a partly filled 4f shell in the core.", "The remaining notes are on the crystal's structure and ground state.", "Ho is calculated as trivalent, with its 4f electrons held in the core, so their moment and levels are left out. Its PAW file is pslibrary's, regenerated with an added f projector that was set by agreement with VASP.", "The gap in r²SCAN is typically 20 to 30% too narrow, by our tests.", "With spin–orbit coupling a gap in r²SCAN is usually too narrow, so it needn't be nearer the real one than the gap without.", "The ground state's values with spin–orbit coupling are our DFT code's without it, plus the changes that VASP finds in r²SCAN, since our DFT code can't add it with our PAW files that hold 4f electrons in the core."], "caution": "The crystal's structure or ground state is in some doubt; see the notes after the results.", "values": {"has_imaginary_modes": false, "highest_frequency_cm-1": 587, "optical_frequencies_at_gamma_cm-1": [59, 59, 70, 70, 79, 106, 106, 125, 194, 270, 270, 278, 278, 310, 418, 440, 466, 466, 468, 468, 550], "frequencies_at_zone_boundary_cm-1": {"Z": [23, 23, 41, 51, 51, 72, 72, 92, 106, 106, 136, 195, 270, 270, 276, 276, 311, 440, 467, 467, 467, 467, 529, 550], "X": [70, 72, 74, 74, 76, 90, 100, 100, 102, 147, 165, 168, 248, 370, 377, 390, 393, 405, 410, 427, 452, 494, 504, 518], "R": [71, 71, 74, 75, 80, 89, 91, 102, 109, 137, 167, 170, 250, 371, 378, 387, 394, 405, 410, 426, 455, 489, 503, 522], "M": [80, 98, 98, 101, 101, 112, 114, 127, 136, 136, 177, 180, 180, 230, 268, 271, 290, 290, 397, 397, 468, 544, 556, 587], "A": [81, 99, 99, 100, 100, 112, 119, 121, 136, 136, 177, 180, 180, 230, 268, 271, 290, 290, 397, 397, 471, 543, 564, 580]}, "dispersion_cm-1": {"(ζ, 0, 0)": {"ζ = 0": [0, 0, 0, 59, 59, 70, 79, 85, 106, 108, 125, 194, 270, 278, 278, 310, 413, 418, 440, 466, 468, 468, 542, 550], "ζ = 1/8*": [19, 31, 47, 63, 70, 71, 80, 89, 105, 112, 130, 183, 280, 285, 288, 315, 414, 415, 434, 464, 465, 473, 538, 548], "ζ = 1/4*": [42, 55, 68, 73, 74, 81, 94, 95, 104, 121, 147, 170, 274, 309, 318, 340, 406, 420, 427, 454, 456, 483, 527, 538], "ζ = 3/8*": [63, 68, 70, 74, 75, 91, 97, 102, 102, 138, 162, 165, 256, 348, 358, 364, 398, 413, 433, 440, 441, 491, 513, 524], "ζ = 1/2": [70, 72, 74, 74, 76, 90, 100, 100, 102, 147, 165, 168, 248, 370, 377, 390, 393, 405, 410, 427, 452, 494, 504, 518]}, "(ζ, ζ, 0)": {"ζ = 0": [0, 0, 0, 59, 59, 70, 79, 85, 106, 108, 125, 194, 270, 278, 278, 310, 413, 418, 440, 466, 468, 468, 542, 550], "ζ = 1/8*": [28, 33, 66, 72, 74, 77, 80, 94, 105, 120, 131, 179, 259, 263, 307, 326, 414, 425, 428, 454, 460, 485, 536, 550], "ζ = 1/4*": [62, 63, 75, 88, 89, 92, 97, 100, 117, 149, 152, 162, 231, 255, 284, 337, 382, 403, 435, 439, 442, 524, 526, 560], "ζ = 3/8*": [78, 88, 93, 97, 97, 99, 104, 122, 122, 148, 172, 174, 217, 237, 261, 307, 312, 327, 411, 416, 460, 537, 551, 577], "ζ = 1/2": [80, 98, 98, 101, 101, 112, 114, 127, 136, 136, 177, 180, 180, 230, 268, 271, 290, 290, 397, 397, 468, 544, 556, 587]}, "(0, 0, ζ)": {"ζ = 0": [0, 0, 0, 59, 59, 70, 70, 106, 106, 114, 125, 195, 270, 270, 278, 278, 310, 440, 466, 466, 468, 468, 528, 550], "ζ = 1/8*": [8, 8, 14, 58, 58, 71, 71, 106, 106, 110, 128, 195, 270, 270, 277, 277, 310, 440, 466, 466, 468, 468, 528, 550], "ζ = 1/4*": [15, 15, 27, 55, 55, 72, 72, 102, 106, 106, 132, 195, 270, 270, 277, 277, 311, 440, 467, 467, 467, 467, 529, 550], "ζ = 3/8*": [21, 21, 37, 52, 52, 72, 72, 95, 106, 106, 135, 195, 270, 270, 277, 277, 311, 440, 467, 467, 467, 467, 529, 550], "ζ = 1/2": [23, 23, 41, 51, 51, 72, 72, 92, 106, 106, 136, 195, 270, 270, 276, 276, 311, 440, 467, 467, 467, 467, 529, 550]}}, "density_of_states": {"bin_width_cm-1": 40, "percent_of_modes": [1, 14, 22, 7, 6, 1, 6, 6, 5, 4, 10, 6, 3, 8, 1]}, "mean_frequency_cm-1": 253, "mean_frequency_by_element_cm-1": {"Ho": 126, "Bi": 115, "O": 395, "Br": 85}, "debye_temperature_of_the_mean_frequency_K": 485, "widest_gap_cm-1": 0, "zero_point_energy_meV_per_atom": 47.0, "vibrational_free_energy_meV_per_atom": {"50 K": 46, "100 K": 43, "200 K": 27, "298 K": 2, "600 K": -115, "1000 K": -328}, "vibrational_entropy_J_per_K_mol_atoms": {"50 K": 3.6, "100 K": 10.0, "200 K": 20.6, "298 K": 28.6, "600 K": 44.6, "1000 K": 57.0}, "isochoric_heat_capacity_J_per_K_mol_atoms": {"50 K": 6.6, "100 K": 12.1, "200 K": 18.4, "298 K": 21.3, "600 K": 23.9, "1000 K": 24.6}, "isochoric_specific_heat_at_298_K_J_per_g_K": 0.235, "mean_on_site_force_constant_N_per_m": {"Ho": 186, "Bi": 219, "O": 158, "Br": 36}, "rms_displacement_along_one_axis_at_298_K_Å": {"Ho": 0.076, "Bi": 0.074, "O": 0.084, "Br": 0.12}, "rms_displacement_along_one_axis_at_0_K_Å": {"Ho": 0.031, "Bi": 0.03, "O": 0.056, "Br": 0.051}, "rms_displacement_by_axis_at_298_K_Å": {"Ho": {"c": 0.087, "perpendicular to c": 0.069}, "Bi": {"c": 0.077, "perpendicular to c": 0.073}, "O": {"c": 0.094, "perpendicular to c": 0.079}, "Br": {"c": 0.129, "perpendicular to c": 0.116}}}, "structure": {"cell": {"a": 3.867, "c": 9.248}, "sites": [["Ho", "1a", 0, 0, 0], ["Bi", "2h", 0.5, 0.5, 0.2671], ["O", "4i", 0, 0.5, 0.1473], ["Br", "1b", 0, 0, 0.5]], "relaxed_in": "r²SCAN", "starting_structure": "a measured one from the Crystallography Open Database"}, "ground_state": {"method": "r²SCAN", "program": "our DFT code", "energy_above_hull_meV_per_atom": 0, "magnetic_order_without_4f_moments": "none"}, "notes_on_the_results": {"notes": ["The optical frequencies at Γ are without the shift of the longitudinal modes, which takes none above the highest.", "The zone's boundary is listed only where a wave doubles the cell. The softest mode there has 67% of its kinetic energy on Bi and 25% on Ho, and moves the atoms mostly perpendicular to c.", "The spectrum has no gap wider than 6 cm⁻¹.", "The remaining notes are on the crystal's structure and ground state.", "The ground state's band edges weren't searched for again with spin–orbit coupling, so its gap with that may be too wide."]}, "run_times": {"this_property": ["Our DFT code, r²SCAN single point, 9 runs (8 atoms, 256 k-points): 11 to 30 s each on 4 vCPUs (AMD EPYC), summing to 3.9 min.", "Our DFT code, r²SCAN single point, 24 runs: from 11 s (16 atoms, 128 k-points) to 49 s (32 atoms, 64 k-points) on 16 vCPUs (AMD EPYC), summing to 9.5 min.", "Our DFT code, r²SCAN DFPT permittivity and Born charges with their ground state (8 atoms, 100 k-points, 400-point k-mesh for the field's response in a reduced basis, 1,176-point k-mesh for the sum of the electric susceptibility): 1.7 min on 4 vCPUs (AMD EPYC).", "phonopy, phonon spectrum and thermal properties from given force constants (8 atoms): 2 s on 4 vCPUs (AMD EPYC).", "phonopy, phonon density of states from given force constants (8 atoms): 2 s on 4 vCPUs (AMD EPYC).", "phonopy, phonon dispersion from given force constants (8 atoms): 2 s on 4 vCPUs (AMD EPYC).", "Together these used 2.9 vCPU-hours."]}}